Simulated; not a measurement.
{"formula": "PbMoO4", "space_group": "I4_1/a", "property": "the elastic constants, and the bulk, shear and Young's moduli", "method": {"name": "small strains, starting from the crystal as relaxed in SCAN", "program": "VASP 6.6.1", "run_in": "SCAN", "as_run": ["VASP strained the relaxed crystal, in SCAN."], "in_general": "The cell is strained slightly along each independent direction, its atoms are relaxed, and the elastic constants are read from the stresses, in the ground state's own method and magnetic order. The moduli are Hill's means for a dense polycrystal at 0 K. They say how a perfect crystal gives at first, and nothing of when it yields or breaks. Our DFT code, VASP or ABINIT gives the forces and stresses, and our own scripts fit the constants to them. Outside our DFT code they also relax the atoms, and they correct VASP's stress for its cutoff."}, "notes": ["VASP strained the relaxed crystal, in SCAN."], "caution": "Some of these results are doubtful; see the notes after them.", "values": {"bulk_modulus_in_GPa": 70, "shear_modulus_in_GPa": 26, "Young's_modulus_in_GPa": 68}, "structure": {"origin_choice": 2, "cell": {"a": 5.442, "c": 12.014}, "sites": [["Pb", "4a", 0, 0.25, 0.125], ["Mo", "4b", 0, 0.25, 0.625], ["O", "16f", 0.1413, 0.0177, 0.7065]], "relaxed_in": "SCAN", "starting_structure": "a measured one from the Crystallography Open Database"}, "notes_on_the_results": {"notes": ["Elastic constants in GPa (atoms relaxed under strains of about 1%, x along a and y in the plane of a and b): C₁₁ = 99.1, C₁₂ = 63.4, C₁₃ = 52.3, C₃₃ = 98.9, C₄₄ = 27.2, C₆₆ = 41.4, C₁₆ = −12.1.", "A polycrystal, by Hill's mean: bulk modulus 70.2 GPa, shear modulus 25.6 GPa, Young's modulus 68.4 GPa, Poisson's ratio 0.34.", "The constants are rough, as the different strains' results disagree by up to 8 GPa."], "on_the_method": {"caveats": ["The constants are rough, as the different strains' results disagree by up to 8 GPa."]}}, "run_times": {"this_calculation": ["The learned potential PET-OMat, finite-difference Hessian to precondition DFT's relaxation, 5 runs (12 atoms): 9 to 20 s each on 4 vCPUs (AMD EPYC), summing to 75 s.", "VASP, SCAN relaxation in a fixed cell for the elastic constants, 5 runs (12 atoms, 128 k-points): from 2.2 min (1 step) to 33 min (8 steps) on 16 vCPUs, summing to 79 min.", "Together these used 21 vCPU-hours."]}}